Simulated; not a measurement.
{"fragment": "O3", "formula": "O3", "covered_by": "chd*, 3 in the cell, or 1.9 a nm²", "abbreviations": {"chd": "1,3-cyclohexadiene, C6H8"}, "face": "Ru(0001)", "about": "Part of a network of reactions for the thermal atomic layer deposition of Ru on itself. The slab was cut from the crystal at rev-vdW-DF2's lattice (a = 2.711, c = 4.276 Å), and is 6.4 Å thick, with its lowest 50% of atoms held. In rev-vdW-DF2's tests of this slab with Cl, CO and an adatom, a finer k-mesh than the energies' moved an energy of adsorption by up to 0.01 eV (0.5%), a wider cell (where the site was the same) by 0.01 eV (0.6%), and more held layers by 0.07 eV (3.3%), where the percentages are of those energies' mean size.", "method": "Plane-wave PAW DFT in our DFT code. rev-vdW-DF2 made the structures and vibrations, from starts that learned potentials proposed, and r²SCAN+rVV10, optB88-vdW and RPBE are single points on those structures. optB88-vdW is close kin to rev-vdW-DF2, so their agreement shows little. RPBE has no dispersion, so it binds large fragments too weakly, to the slab and to each other. A star marks what is adsorbed. Energies are electronic, with no zero-point energy unless they say so. PET-MAD ran with D3 dispersion. The slab is Ru100, with its lowest 50 atoms held, in a cell of 1.59 nm² by 25 Å, with a dipole correction. Its k-mesh is 2×2 shifted for structures and 3×3 shifted for energies, which are extrapolated from a Gaussian smearing of 0.2 eV. Each energy had a search for lower electronic states. rev-vdW-DF2's also tested for a magnet, and the other methods have spin only where it found one. In a bond or a structure the slab's atoms are marked (s) and the layer's (l), and z is from the slab's highest atom under the layer alone. Atoms count as bonded within 1.22 times the sum of their covalent radii plus 0.1 Å, and hollows of different stacking aren't told apart. Wavenumbers are with the slab held still, so by the reduced mass the stretch of a bond to one of its atoms is too low, by up to about half where that atom is much the lighter. The layer is held still too, so the stretch of a heavy atom's bond to one of its light atoms can be several times too low. The layer's copies are spectators, and whatever the equation names is added to them. Every structure has that same count, which stay whole on the slab but are arranged anew, and its energy is taken against the layer alone, as its own search arranged it, which needn't be the lowest way. What is added can squeeze the spectators into the rest of a small cell, which can cost more than on a wide face at this coverage. Only a metal atom that is added, bare or in a complex, may bond to spectators, and not if one of its ligands is their like. Any other bond to one counts as another species, and so as another step. Whether such a layer would form, or last at a process's temperature, isn't tested here.", "the_layer_alone_in_rev-vdW-DF2": {"copies_by_their_bonds": {"C to 1 Ru (×3); C to 2 Ru; H to 1 Ru": 3}}, "known_errors": ["Against 9 binding energies of H, O and small molecules on Ru, Rh and Ir, derived from measurements, the mean absolute error was 0.33 eV (29% of the mean size) in rev-vdW-DF2, 0.49 (43%) in r²SCAN+rVV10, 0.33 (29%) in optB88-vdW and 0.29 (25%) in RPBE. In rev-vdW-DF2, all of them were too strong. RPBE's error is mostly that of NH₃ and two alkanes, which it binds too weakly or not at all. In rev-vdW-DF2, 7 differences between them of over 0.2 eV (0.61 on average) were 25% off, and 100% had the right sign. So rev-vdW-DF2 missed our pass mark (0.2 eV and 25%, with differences under 50% off and 85% right in sign). Trends between faces are barely tested. No measured case had a halogen, a precursor or a large ligand, or was on Mo or a compound.", "That check is of clean faces. Among spectators only two values were checked, water's binding among O on Ru and CO's barrier to burning among O on Rh (with 0.44 of a layer, against the measured 0.5), and the mean absolute error was 0.18 eV (20% of the mean size) in rev-vdW-DF2, 0.33 (37%) in r²SCAN+rVV10, 0.18 (21%) in optB88-vdW and 0.27 (30%) in RPBE. These are too few for a pass.", "A lower arrangement may exist. A fragment that is no step's reactant has seldom had such a start.", "Of 161 random states and tops on covered faces, a search twice as long from another seed found one lower by over 0.1 eV for 29 (18%), by 1.12 eV at most, and only a higher one for 25. It found one for 1 of the 2 that had none.", "In 14 random cases with no spin in the narrower cells, VASP's r²SCAN+rVV10 gave the saddles' heights over their two ends within 0.008 eV of this program's on average (1.0% of their mean size), and 0.04 eV at worst."], "search": "The learned potential PET-MAD relaxed 56 starts, and then 32 changes to the lowest. The starts brought the free molecule down onto the layer or into a hole in it, or took its poses from the clean face, so a lower form may lie behind a barrier. Some were set aside, as it broke up (40 starts); a spectator broke up (1 start). Another learned potential relaxed the lowest again. DFT relaxed 5 of the proposed structures.", "reaction": "O3(g) → O3*", "its_energy_eV": {"covered": {"rev-vdW-DF2": -1.21, "r²SCAN+rVV10": -1.38, "optB88-vdW": -1.32, "RPBE": -0.64, "range": "0.74 eV, 65% of their mean size (0.17 eV without RPBE)", "signs": "agree"}}, "entrance": "PET-MAD pressed the molecule through the layer onto the slab and lifted it off in several ways, and DFT relaxed only the highest point of the lowest one or two, with the height of its centre held and springs that keep its bonds from stretching far, which can raise it. A point whose layer then moved by over 0.8 Å is passed over, so the easiest way in may be lower. It lay 5.2 Å from the slab, and at -0.74 eV against the free molecule in rev-vdW-DF2. So no clear barrier over the gas was seen, but the potential may hide one further in. The layer moved by up to 0.3 Å in that relaxation, so a point further in may lie higher.", "in_rev-vdW-DF2": {"bonded": "it lies clear of the slab", "bonds_to_the_slab_Å": "none, and the nearest contact is 3.83 Å", "own_bonds_Å": {"O1–O2": 1.32, "O2–O3": 1.35}, "bader_charge_e": -0.65, "bader_charges_e": {"O1": -0.33, "O2": 0.08, "O3": -0.41}, "work_function_eV": {"the_layer_alone": 3.68, "with_it": 4.48}, "moment_of_the_cell_μB": 0.72, "wavenumbers_cm-1": "55 66 79 87 115 155 611 822 991", "to_the_nearest_spectators_Å": ["O3–H(l) 2.08", "O1–H(l) 2.12", "O3–H(l) 2.30"], "structure_Å": "O1 0.00 0.00 3.98; O2 0.07 -1.24 4.44; O3 0.13 -2.20 3.48; H(l) -1.21 -1.58 2.02; H(l) 1.42 -0.17 2.41; H(l) -0.59 -4.37 3.24"}, "notes": ["On the clean face it relaxed to O2* + O*.", "Some of the clean face's values are from a cell of another width."], "doubts": ["Some of these results are doubtful; see the notes after them."], "notes_on_the_results": {"doubts": ["O3* has no bond to the surface, but a Bader charge of -0.65 e in rev-vdW-DF2. The energy of such a transfer of charge depends on the cell's area, and these functionals tend to overstate it.", "In rev-vdW-DF2 4 of 5 starts of O3* didn't stay as they were. The lowest of those became 3 O*, 8.78 eV below the given state, which may be short-lived.", "On PET-MAD 41 of 56 starts of O3* broke up, so it may split where it reaches the slab, as most of those starts put it in a ready hole in the layer. Its state is only the lowest that stayed whole."]}, "run_times": ["a search for a fragment's layers with the learned potential PET-MAD (226 atoms): 4,389 s on 16 vCPUs (AMD EPYC).", "anneals by molecular dynamics, and relaxations with a learned potential, and not DFT (142 atoms): 111 s on one shared H100.", "relaxations with a learned potential, and not DFT, 2 runs (142 to 145 atoms): 1 to 2 s each on one shared H100.", "rev-vdW-DF2 relaxation of a slab in our DFT code, 14 runs (142 to 145 atoms): 220 to 1,578 s each on 16 vCPUs (AMD EPYC, Intel Xeon).", "rev-vdW-DF2 single point on a slab in our DFT code, with a search for lower electronic states, 8 runs (142 to 145 atoms): 77 to 3,385 s each on 16 vCPUs (AMD EPYC, Intel Xeon).", "a search for a fragment's poses with the learned potential PET-MAD (103 atoms): 929 s on 16 vCPUs (AMD EPYC).", "a search for a fragment's poses among spectators with the learned potential PET-MAD (145 atoms): 1,957 s on 16 vCPUs (Intel Xeon).", "r²SCAN+rVV10 single point on a slab in our DFT code, with a search for lower electronic states, 3 runs (142 atoms): 298 to 1,621 s each on 16 vCPUs (AMD EPYC, Intel Xeon).", "optB88-vdW single point on a slab in our DFT code, with a search for lower electronic states, 3 runs (142 atoms): 106 to 171 s each on 16 vCPUs (AMD EPYC, Intel Xeon).", "RPBE single point on a slab in our DFT code, with a search for lower electronic states, 3 runs (142 atoms): 69 to 366 s each on 16 vCPUs (AMD EPYC, Intel Xeon).", "rev-vdW-DF2 relaxation with a molecule's height held in our DFT code, with the learned potential PET-MAD choosing the steps, 2 runs (145 atoms): 266 to 659 s each on 16 vCPUs (AMD EPYC, Intel Xeon).", "r²SCAN+rVV10 single point on a slab in our DFT code, with a search for lower electronic states, 2 runs (145 atoms): 867 to 919 s each on 32 vCPUs (AMD EPYC, Intel Xeon).", "optB88-vdW single point on a slab in our DFT code, with a search for lower electronic states, 2 runs (145 atoms): 455 to 552 s each on 32 vCPUs (AMD EPYC).", "RPBE single point on a slab in our DFT code, with a search for lower electronic states, 2 runs (145 atoms): 263 to 330 s each on 32 vCPUs (AMD EPYC).", "rev-vdW-DF2 force constants of an adsorbate by finite differences in our DFT code (145 atoms): 1,199 s on 16 vCPUs (AMD EPYC).", "rev-vdW-DF2 single point on a slab in our DFT code, with a search for lower electronic states (145 atoms): 1,549 s on 32 vCPUs (Intel Xeon)."]}